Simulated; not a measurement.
{"formula": "BaCa5Ag2", "space_group": "Immm", "property": "electric field gradients and quadrupole couplings", "method": {"name": "r²SCAN", "program": "dft", "known_error": "In our tests on 74 crystals, 83 quadrupole couplings of various elements lay typically 10% from the measured ones, and within 25% four times in five, though small ones can be far off."}, "notes": ["The gradients are for atoms at rest. Vzz is the tensor's principal value of largest size. A coupling is the size of eQVzz/h, for the isotope's tabulated quadrupole moment Q (Stone, IAEA, INDC(NDS)-0833, 2021). A site's number counts its element's sites in the structure's order."], "caution": "Some of these results are doubtful; see the notes after them.", "structure": {"cell": {"a": 5.019, "b": 9.526, "c": 12.602}, "sites": [["Ba", "2a", 0, 0, 0], ["Ca", "2d", 0.5, 0, 0.5], ["Ca", "8l", 0, 0.1914, 0.3388], ["Ag", "4j", 0.5, 0, 0.2533]], "relaxed_in": "r²SCAN", "starting_structure": "a calculated one from the Alexandria database"}, "values": {"sites": {"Ba": {"Vzz_1e21_V_per_m2": -4.87, "asymmetry": 0.06, "Vzz_axis": "along c", "isotope": "137Ba", "quadrupole_coupling_size_MHz": 27.8, "highest_NQR_line_MHz": 13.9}, "Ca1": {"Vzz_1e21_V_per_m2": -1.87, "asymmetry": 0.22, "isotope": "43Ca", "quadrupole_coupling_size_MHz": 1.84, "highest_NQR_line_MHz": 0.392}, "Ca2": {"Vzz_1e21_V_per_m2": 0.6, "asymmetry": 0.79, "isotope": "43Ca", "quadrupole_coupling_size_MHz": 0.59, "highest_NQR_line_MHz": 0.118}, "Ag": {"Vzz_1e21_V_per_m2": 0.28, "asymmetry": 0.93}}}, "ground_state": {"method": "r²SCAN", "program": "dft", "energy_above_hull_meV_per_atom": 71, "magnetic_order": "none"}, "notes_on_the_results": {"notes": ["At Ca1, Ca2 and Ag, a coarser mesh of k-points may change the gradient by up to a quarter, or by 0.04 × 10²¹ V/m² where it is small.", "Where the asymmetry is near 1, Vzz's sign and axis say little."]}, "run_times": {"this_property": ["r²SCAN single point with electric field gradients, 2 runs (8 atoms): 17 s (640 k-points) and 21 s (1,536 k-points) on 16 vCPUs (AMD EPYC)."]}}